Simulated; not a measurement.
{"material": "amorphous SiO₂/largely crystalline HfO₂ with an oxide layer of 75% B and 25% Ag", "family": "dipole layers between amorphous silica and largely crystalline hafnia", "design": {"dopant": "Ag", "codopant": "B", "share": 75}, "added_cations_1e14_per_cm2": {"Ag": 1.81, "B": 5.44}, "method": "Learned potentials made this structure. NEP89 quenched the two films, and PET-MAD relaxed them, and then, with every mass set to 25 u, melted the middle of the stack at 5000 K, held it at 3200 K for 4.5 ps, cooled it to 1400 K in 9 ps and then to 100 K, and relaxed it. r²SCAN at 500 eV (PAW, Γ point, dipole correction) then relaxed it for up to 12 steps, towards 0.12 eV/Å. Atoms tagged 0 stayed where the potentials put them, and those tagged 2 moved as one body. The undoped stacks' and crystalline oxides' values were calculated beforehand in the DFT code, with the same PAW files. A threshold shift is the vacuum step of a blank, which is the same stack with a layer of HfO₂, less this stack's.", "check_against_measurements": "This method missed its check: for six elements, differences between mean shifts were 0.32 V off, where 0.25 was allowed and predicting no change gives 0.44. That supports a large change's direction, and not its size. The other quantities are unchecked. No measured shift was compared for Ag. No measured shift was compared for B.", "limits": "There is no silicon channel, gate metal or fixed charge, and the layer was put at the interface by hand. The potentials have no explicit long-range electrostatics. PET-MAD's energies favour large dipoles more than r²SCAN's do, so it probably exaggerates differences between layers. The slab's free faces can set its gap. The melt's height is fixed by an assumed volume for each oxide, which the added thickness mostly repeats.", "note": "This is one small glass. Its step scatters from glass to glass by 0.6 to 1.2 V, depending on the layer, so only the mean of many is a prediction. A state's shares are as the DFT code divides it among the atoms, and another division would give other shares.", "zero_of_the_shifts": "The blank only adds HfO₂ to HfO₂, which should shift nothing, yet its vacuum step lies 0.26 ± 0.05 V from that of the stack with no layer, for an unknown cause. So the zero of these shifts is unsure by about that much, and those from the blank were mostly more negative than the measured ones.", "threshold_shift_of_all_cells_V": {"mean": -0.613, "standard_error": 0.095, "cells": 127, "mean_from_the_stack_with_no_layer": -0.352}, "r2SCAN": {"vacuum_step_hafnia_less_silica_eV": -0.32, "slab_gap_eV": 3.383, "highest_filled_state_shares": {"Si": 0.0, "O": 0.93, "Hf": 0.06, "Ag": 0.01, "B": 0.01}, "lowest_empty_state_shares": {"Si": 0.04, "O": 0.44, "Hf": 0.03, "Ag": 0.49, "B": 0.01}, "threshold_shift_V": -0.301, "largest_force_left_eV_per_angstrom": 0.035, "dopants": {"Ag": {"effective_coordination_number": 3.61, "oxygen_bond_angstrom": 2.411, "share_of_its_oxygens_on_Si": 0.43, "share_of_its_oxygens_on_Hf": 0.29}, "B": {"effective_coordination_number": 2.96, "oxygen_bond_angstrom": 1.37, "share_of_its_oxygens_on_Si": 0.4, "share_of_its_oxygens_on_Hf": 0.4}}, "Si_O_Si_bridges": 42, "oxygens_on_one_Si": 12, "O_O_bonds": 0}, "structure_from_the_learned_potentials": {"cell_angstrom": [10.5, 10.5, 29.0], "elements": "Si O O Si Si O O O O Si O O O Si O Si O Si O O O O Si O Si Si Si Si O O Si O O O Si Si Si Si O O O O Si O O O Si O O O O O O O O Si O O O O O O O O O Si O Si O Si O Si O O O Hf O O Hf O Hf Hf Hf O O Hf Hf O Hf O O O Hf O Hf O O O O O Hf Hf O O Hf O Hf O O O O O O Hf Hf O O Hf O O O O O Hf O Hf O O O Hf O Hf O O O Hf Hf O O Hf O O O O Ag O O B B O B O B B O O B O Ag O O O", "tags": "011110101110101011011100011100110011010010000101001111111101111000100001212211212121211222211211112122212211112111122122121122222212211212112121111111111111111111", "positions_angstrom": [[6.169, 8.598, 8.678], [0.784, 0.082, 11.777], [9.549, 3.091, 10.059], [9.987, 10.048, 10.993], [8.89, 3.316, 11.539], [3.147, 6.063, 6.919], [3.675, 6.049, 10.806], [7.966, 6.501, 6.175], [5.516, 7.944, 10.038], [8.501, 9.557, 13.544], [7.874, 2.104, 17.833], [3.481, 0.656, 8.338], [4.112, 5.842, 17.721], [1.668, 5.991, 7.609], [9.588, 0.118, 14.092], [1.436, 3.488, 6.31], [2.874, 9.852, 13.195], [1.976, 0.645, 12.768], [7.749, 8.847, 8.869], [2.023, 4.082, 15.543], [5.038, 1.278, 10.348], [2.134, 7.987, 11.496], [9.06, 3.06, 6.655], [9.16, 4.525, 7.3], [2.323, 1.757, 8.526], [9.928, 6.156, 11.779], [6.086, 4.292, 12.232], [2.162, 6.603, 10.647], [2.502, 4.258, 5.297], [5.231, 5.897, 5.519], [8.967, 7.935, 9.536], [9.25, 4.766, 12.13], [0.892, 1.212, 9.048], [1.892, 6.64, 9.089], [5.004, 6.93, 11.207], [9.296, 1.711, 14.1], [6.396, 6.218, 6.663], [3.018, 8.295, 12.852], [6.425, 4.864, 7.6], [9.197, 1.808, 7.689], [10.364, 6.794, 13.195], [5.918, 7.503, 7.518], [6.14, 3.351, 7.023], [2.119, 2.193, 6.974], [5.834, 2.175, 8.092], [3.014, 2.808, 9.623], [3.899, 4.96, 5.946], [4.544, 7.836, 12.484], [10.445, 3.09, 5.715], [4.702, 3.563, 6.274], [2.502, 7.412, 14.103], [2.919, 1.63, 11.908], [0.929, 5.698, 11.235], [9.993, 2.305, 15.419], [6.101, 5.791, 11.583], [3.942, 2.349, 10.925], [4.702, 3.519, 11.788], [9.158, 0.648, 10.138], [7.493, 2.953, 6.14], [6.14, 4.525, 13.872], [8.892, 7.022, 10.911], [10.25, 8.883, 9.868], [1.526, 1.505, 14.03], [9.209, 6.753, 8.506], [0.376, 6.528, 6.688], [5.028, 0.92, 8.757], [8.85, 9.439, 11.971], [9.854, 1.72, 9.171], [5.696, 10.062, 8.257], [9.309, 6.097, 7.058], [1.32, 4.409, 7.669], [8.865, 8.694, 17.696], [7.258, 10.072, 21.886], [5.474, 8.67, 20.062], [2.004, 2.336, 23.651], [5.508, 3.708, 22.176], [3.56, 9.034, 18.215], [8.736, 8.131, 14.247], [3.76, 6.292, 23.279], [2.212, 6.063, 19.338], [2.008, 3.706, 22.178], [5.518, 9.713, 18.228], [9.007, 8.958, 22.178], [7.914, 4.896, 15.513], [5.511, 5.146, 23.702], [7.286, 3.073, 19.404], [1.795, 2.062, 15.99], [7.256, 7.546, 21.694], [0.26, 6.293, 23.279], [0.255, 7.545, 21.694], [9.008, 7.588, 23.652], [5.422, 3.433, 20.046], [1.652, 9.885, 18.482], [5.51, 10.396, 23.701], [0.409, 6.958, 19.603], [5.445, 10.252, 16.312], [7.347, 4.922, 18.539], [1.065, 0.313, 16.782], [2.005, 7.586, 23.654], [7.66, 8.954, 18.788], [2.007, 8.957, 22.18], [7.26, 6.293, 23.278], [3.753, 7.545, 21.695], [5.423, 1.252, 14.466], [0.258, 1.044, 23.276], [0.258, 10.071, 21.888], [0.458, 2.351, 19.611], [5.37, 6.112, 20.144], [1.848, 8.53, 20.068], [0.193, 5.515, 17.922], [0.254, 2.295, 21.692], [5.162, 0.971, 18.966], [10.166, 0.595, 19.01], [8.798, 5.386, 17.279], [6.988, 7.022, 19.592], [9.008, 10.396, 23.702], [3.751, 2.295, 21.693], [2.202, 5.015, 17.437], [0.26, 4.822, 21.889], [2.009, 10.395, 23.703], [5.827, 7.35, 17.746], [5.505, 2.338, 23.647], [2.042, 3.496, 20.113], [3.881, 7.242, 19.514], [2.011, 5.145, 23.703], [3.758, 1.044, 23.277], [9.005, 2.338, 23.648], [3.758, 4.821, 21.888], [5.506, 7.587, 23.65], [9.008, 3.709, 22.176], [7.674, 1.853, 14.334], [7.259, 1.044, 23.275], [3.757, 10.071, 21.889], [8.797, 9.919, 16.678], [9.16, 3.391, 20.06], [5.507, 8.959, 22.178], [3.767, 2.378, 19.447], [7.253, 2.297, 21.691], [3.598, 1.228, 15.896], [9.526, 1.19, 17.166], [9.009, 5.146, 23.702], [8.973, 6.587, 19.784], [7.259, 4.824, 21.886], [3.148, 3.175, 17.712], [1.426, 4.697, 13.558], [0.466, 2.797, 17.651], [9.567, 2.316, 12.62], [6.713, 0.896, 14.187], [1.706, 7.311, 15.243], [5.664, 5.668, 15.907], [6.636, 5.063, 15.118], [7.003, 10.123, 13.759], [9.987, 7.579, 14.245], [5.236, 6.279, 17.094], [0.388, 7.795, 15.223], [10.409, 8.506, 18.335], [4.795, 0.688, 15.59], [2.198, 0.983, 19.482], [4.152, 3.529, 14.765], [7.263, 3.34, 11.622], [2.15, 6.73, 16.337], [8.51, 7.254, 17.028]]}, "structure_after_r2SCAN": {"cell_angstrom": [10.5, 10.5, 29.0], "elements": "Si O O Si Si O O O O Si O O O Si O Si O Si O O O O Si O Si Si Si Si O O Si O O O Si Si Si Si O O O O Si O O O Si O O O O O O O O Si O O O O O O O O O Si O Si O Si O Si O O O Hf O O Hf O Hf Hf Hf O O Hf Hf O Hf O O O Hf O Hf O O O O O Hf Hf O O Hf O Hf O O O O O O Hf Hf O O Hf O O O O O Hf O Hf O O O Hf O Hf O O O Hf Hf O O Hf O O O O Ag O O B B O B O B B O O B O Ag O O O", "tags": "011110101110101011011100011100110011010010000101001111111101111000100001212211212121211222211211112122212211112111122122121122222212211212112121111111111111111111", "positions_angstrom": [[6.169, 8.598, 8.678], [0.661, 0.04, 11.766], [9.506, 3.095, 10.012], [9.871, 10.03, 10.977], [8.761, 3.301, 11.454], [3.147, 6.063, 6.919], [3.618, 6.062, 10.808], [7.966, 6.501, 6.175], [5.486, 7.952, 10.026], [8.244, 9.501, 13.452], [7.502, 1.898, 17.614], [3.481, 0.656, 8.338], [3.648, 5.68, 17.534], [1.668, 5.991, 7.609], [9.275, 0.082, 14.061], [1.436, 3.488, 6.31], [2.783, 9.858, 13.157], [1.858, 0.624, 12.721], [7.749, 8.847, 8.869], [1.699, 3.9, 15.412], [4.994, 1.272, 10.347], [2.036, 7.957, 11.526], [9.06, 3.06, 6.655], [9.16, 4.525, 7.3], [2.323, 1.757, 8.526], [9.86, 6.096, 11.786], [5.96, 4.286, 12.147], [2.099, 6.593, 10.661], [2.502, 4.258, 5.297], [5.231, 5.897, 5.519], [8.936, 7.91, 9.552], [9.196, 4.694, 12.112], [0.892, 1.212, 9.048], [1.892, 6.64, 9.089], [4.94, 6.955, 11.198], [8.963, 1.671, 13.973], [6.396, 6.218, 6.663], [2.94, 8.293, 12.865], [6.425, 4.864, 7.6], [9.197, 1.808, 7.689], [10.248, 6.707, 13.216], [5.918, 7.503, 7.518], [6.14, 3.351, 7.023], [2.119, 2.193, 6.974], [5.834, 2.175, 8.092], [2.993, 2.832, 9.582], [3.899, 4.96, 5.946], [4.467, 7.865, 12.463], [10.445, 3.09, 5.715], [4.702, 3.563, 6.274], [2.453, 7.421, 14.135], [2.799, 1.592, 11.824], [0.867, 5.666, 11.22], [9.649, 2.247, 15.289], [6.025, 5.807, 11.56], [3.864, 2.325, 10.897], [4.578, 3.523, 11.717], [9.112, 0.633, 10.072], [7.493, 2.953, 6.14], [5.936, 4.415, 13.766], [8.84, 6.976, 10.908], [10.21, 8.854, 9.889], [1.338, 1.482, 13.94], [9.209, 6.753, 8.506], [0.376, 6.528, 6.688], [5.028, 0.92, 8.757], [8.663, 9.451, 11.884], [9.854, 1.72, 9.171], [5.696, 10.062, 8.257], [9.309, 6.097, 7.058], [1.32, 4.409, 7.669], [8.417, 8.446, 17.526], [6.768, 9.791, 21.718], [5.004, 8.421, 19.893], [1.514, 2.056, 23.484], [5.018, 3.427, 22.008], [3.116, 8.815, 18.042], [8.546, 8.067, 14.097], [3.27, 6.01, 23.111], [1.763, 5.815, 19.212], [1.517, 3.426, 22.011], [5.089, 9.459, 18.058], [8.517, 8.677, 22.011], [7.547, 4.672, 15.534], [5.02, 4.865, 23.534], [6.795, 2.777, 19.204], [1.502, 1.89, 15.949], [6.766, 7.265, 21.527], [-0.23, 6.012, 23.111], [-0.235, 7.264, 21.526], [8.517, 7.307, 23.484], [4.939, 3.169, 19.894], [1.176, 9.652, 18.297], [5.019, 10.115, 23.534], [-0.038, 6.7, 19.443], [5.087, 9.947, 16.127], [6.803, 4.64, 18.424], [0.683, 0.121, 16.597], [1.514, 7.305, 23.486], [7.212, 8.679, 18.624], [1.517, 8.676, 22.012], [6.769, 6.012, 23.11], [3.262, 7.264, 21.528], [5.121, 1.117, 14.422], [-0.232, 0.763, 23.109], [-0.233, 9.79, 21.72], [-0.014, 2.098, 19.452], [4.838, 5.867, 19.956], [1.399, 8.275, 19.892], [-0.202, 5.268, 17.81], [-0.236, 2.014, 21.524], [4.778, 0.751, 18.764], [9.744, 0.346, 18.787], [8.378, 5.18, 17.311], [6.474, 6.741, 19.445], [8.517, 10.115, 23.534], [3.261, 2.014, 21.525], [1.779, 4.818, 17.282], [-0.231, 4.541, 21.721], [1.518, 10.114, 23.535], [5.435, 7.114, 17.562], [5.015, 2.057, 23.48], [1.576, 3.228, 19.945], [3.37, 7.051, 19.368], [1.52, 4.864, 23.536], [3.268, 0.763, 23.109], [8.515, 2.057, 23.48], [3.268, 4.54, 21.721], [5.015, 7.306, 23.482], [8.518, 3.428, 22.008], [7.33, 1.784, 14.113], [6.768, 0.763, 23.107], [3.267, 9.79, 21.721], [8.383, 9.695, 16.534], [8.663, 3.114, 19.883], [5.017, 8.678, 22.01], [3.316, 2.11, 19.3], [6.763, 2.016, 21.524], [3.284, 0.992, 15.844], [9.14, 0.976, 16.932], [8.519, 4.865, 23.534], [8.499, 6.265, 19.439], [6.768, 4.542, 21.718], [2.728, 2.95, 17.56], [1.365, 4.532, 13.406], [0.088, 2.568, 17.52], [9.325, 2.208, 12.495], [6.398, 0.787, 14.058], [1.483, 7.318, 15.131], [5.249, 5.4, 15.786], [6.316, 4.872, 15.059], [6.722, 10.017, 13.637], [9.84, 7.624, 14.151], [4.81, 6.055, 16.939], [0.278, 8.047, 15.016], [9.954, 8.269, 18.2], [4.464, 0.459, 15.488], [1.753, 0.722, 19.316], [3.888, 3.346, 14.714], [7.14, 3.392, 11.457], [1.628, 6.527, 16.173], [8.147, 7.023, 16.799]]}, "run_times": ["melt and quench of 2 cells with the learned potential PET-MAD, 64 runs (162 atoms): 2,825 to 5,617 s each on 4 vCPUs (AMD EPYC, Intel Xeon).", "r²SCAN relaxation, 127 runs (162 atoms): 125 to 1,172 s each on 16 vCPUs (AMD EPYC, Intel Xeon).", "HSE06 single point, 4 runs (162 atoms): 470 to 717 s each on 16 vCPUs (AMD EPYC, Intel Xeon)."]}